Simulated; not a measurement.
{"formula": "Sr6Sb2ON", "space_group": "Fm-3m", "property": "relaxed structure and formation energy", "method": {"name": "r²SCAN+rVV10", "program": "dft"}, "notes": ["A learned potential took the relaxation's first steps, and DFT finished it. No distortion of lower symmetry was looked for, except any that an order of spins or orbitals brings, so the crystal may be unstable against one.", "The values with spin–orbit coupling rest on a further run, with no atom moved. All the others leave it out.", "The hull is built from a list of measured and predicted phases of these elements, in the same method. Most of those were relaxed by a learned potential and then loosely by DFT, which in a few left the potential's cell as it was.", "The states at the Fermi level are averaged over about 0.1 eV.", "Our list of phases has no other structure of this formula, so none was compared."], "values": {"formation_energy_eV_per_atom": -1.499, "energy_above_hull_meV_per_atom": 35, "cohesive_energy_eV_per_atom": 3.99, "band_gap_eV": 0.0, "states_at_fermi_level_per_eV_per_atom": 0.22, "unenhanced_sommerfeld_coefficient_mJ_per_K2_per_mol_of_atoms": 0.52, "density_g_per_cm3": 4.96, "volume_Å3_per_atom": 26.77, "magnetic_order": "none", "formation_energy_with_spin_orbit_eV_per_atom": -1.499, "band_gap_with_spin_orbit_eV": 0.0, "states_at_fermi_level_with_spin_orbit_per_eV_per_atom": 0.22, "dimensions_of_bonding": 3, "is_polar": false, "nearest_neighbours_Å": {"Sr–N": 2.54, "Sr–O": 2.57, "Sr–Sb": 3.62}, "neighbours": {"Sr": "1 N at 2.54 Å, 1 O at 2.57 Å (N–Sr–O 180°), 8 Sr (4 at 3.59 and 4 at 3.64 Å) and 4 Sb at 3.62 Å", "Sb": "12 Sr at 3.62 Å [cuboctahedron]", "O": "6 Sr at 2.57 Å [OSr₆ octahedron]", "N": "6 Sr at 2.54 Å [NSr₆ octahedron]"}, "lowest_mixture_of_other_formulas": [{"formula": "Sr3SbN", "space_group": "Pm-3m", "share_of_atoms": 0.5, "formation_energy_eV_per_atom": -1.17, "structure_is_from": "the Materials Project"}, {"formula": "Sr4Sb2O", "space_group": "I4/mmm", "share_of_atoms": 0.35, "formation_energy_eV_per_atom": -1.845, "structure_is_from": "the Materials Project"}, {"formula": "SrO", "space_group": "Fm-3m", "share_of_atoms": 0.1, "formation_energy_eV_per_atom": -3.043, "structure_is_from": "the Materials Project"}, {"formula": "Sr", "share_of_atoms": 0.05}], "energy_above_that_mixture_meV_per_atom": 35}, "structure": {"cell": {"a": 10.231}, "sites": [["Sr", "24e", 0.2517, 0, 0], ["Sb", "8c", 0.25, 0.25, 0.25], ["O", "4a", 0, 0, 0], ["N", "4b", 0.5, 0.5, 0.5]], "relaxed_in": "r²SCAN+rVV10", "before_relaxation": {"source": "a calculated one from the Alexandria database", "space_group": "Fm-3m", "cell": {"a": 10.357}, "sites": [["Sr", "24e", 0.252, 0, 0], ["Sb", "8c", 0.25, 0.25, 0.25], ["O", "4a", 0, 0, 0], ["N", "4b", 0.5, 0.5, 0.5]]}}, "notes_on_the_results": {"notes": ["The formation energy is relative to fcc Sr (ferromagnetic in r²SCAN+rVV10, unlike the real metal; the moments lower that metal by about 8 meV per Sr atom), rhombohedral Sb, O₂ molecules and N₂ molecules.", "No moments survive from a start with parallel spins."], "on_the_method": {"known_error": "On compounds with a large volume per atom in our tests, it missed measured formation enthalpies by 0.06 eV per atom and volumes by 1.7% on average. Its competing phases and elements may have used any of our builds. Put on one zero, their energies agreed within 0.13 meV per atom in nine of ten, but about one magnetic run in fifty ended in another state."}}, "run_times": {"relaxation_and_ground_state": ["The learned potential PET-MAD, first guess at the structure, which DFT may not use (10 atoms): 17 s on 4 vCPUs (AMD EPYC).", "r²SCAN+rVV10 single point, 4 runs (10 atoms): from 8 s (5×5×5 k-mesh, light settings) to 13 s (4×4×4 k-mesh, spin-polarised) on 4 vCPUs (AMD EPYC), summing to 43 s.", "r²SCAN+rVV10 relaxation (10 atoms, 5×5×5 k-mesh, 4 steps): 14 s on 4 vCPUs (AMD EPYC).", "r²SCAN+rVV10 single point with band energies (10 atoms, 6×6×6 k-mesh, bands at 47 k-points): 8 s on 16 vCPUs (AMD EPYC).", "r²SCAN+rVV10 single point with density of states (10 atoms, 4×4×4 k-mesh, 8×8×8 k-mesh for the density of states): 9 s on 4 vCPUs (AMD EPYC).", "r²SCAN+rVV10+SOC single point with density of states (10 atoms, 4×4×4 k-mesh, 8×8×8 k-mesh for the density of states): 14 s on 16 vCPUs (AMD EPYC).", "Together these used 11 vCPU-minutes."]}}